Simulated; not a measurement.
{"formula": "TaFe5", "space_group": "F-43m", "property": "magnetocrystalline anisotropy and orbital moments", "method": {"name": "r²SCAN with spin–orbit coupling, by second variation with a local stand-in for r²SCAN's exchange–correlation kernel in the spins' response", "program": "dft", "known_error": "We haven't tested its orbital moments against measurements."}, "notes": ["Orbital moments are means over a site's atoms, within atomic spheres, in second variation, and positive where parallel to the atom's spin.", "The finest k-mesh has 512 points, with 54 empty bands and a smearing of 0.1 eV.", "An element's sites are numbered as they come in the structure.", "The remaining notes are on the crystal's structure and ground state.", "r²SCAN can give a metal moments that are too large, or that the real one lacks, and can choose the wrong order."], "structure": {"cell": {"a": 6.742}, "sites": [["Ta", "4a", 0, 0, 0], ["Fe", "4c", 0.25, 0.25, 0.25], ["Fe", "16e", 0.6247, 0.6247, 0.6247]], "relaxed_in": "r²SCAN", "starting_structure": "a calculated one from the Alexandria database"}, "values": {"anisotropy_constant_MJ_per_m3": null, "spin_magnetisation_T": 1.76, "orbital_moments_μB": {"spins along a": {"Ta": -0.034, "Fe1": 0.058, "Fe2": 0.045}}}, "ground_state": {"method": "r²SCAN", "program": "dft", "energy_above_hull_meV_per_atom": 0, "magnetic_order": "ferrimagnetic"}, "notes_on_the_results": {"notes": ["Spin–orbit coupling is added to the collinear state by second variation. In r²SCAN the spin moments within atomic spheres are Ta −0.67, Fe1 3.11, Fe2 2.51 μB.", "The crystal and its order are cubic, so to second order in the coupling no direction is favoured. The fourth-order constant that is left isn't calculated. In a metal it is usually some hundredths of a MJ/m³, but can be much more where an atom has a large orbital moment."]}, "run_times": {"this_property": ["r²SCAN single point with force-theorem magnetic anisotropy (6 atoms, 8×8×8 k-mesh, spin-polarised): 43 s on 4 vCPUs (AMD EPYC)."]}}